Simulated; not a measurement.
{"formula": "TlBeF3", "space_group": "Pnma", "property": "relaxed structure and formation energy", "method": {"name": "r²SCAN", "program": "our DFT code", "known_error": "On oxides and halides in our tests, it missed measured formation enthalpies by 0.07 eV per atom and volumes by 1% on average. Its competing phases and elements may have used any of our builds. Put on one zero, their energies agreed within 0.13 meV per atom in nine of ten, but about one magnetic run in fifty ended in another state."}, "notes": ["A learned potential took the relaxation's first steps, and DFT finished it. No distortion of lower symmetry was looked for, except any that an order of spins or orbitals brings, so the crystal may be unstable against one.", "The values with spin–orbit coupling rest on a further run, with no atom moved. All the others leave it out. In our tests on six compounds, our DFT code and VASP differed by 0.01 eV per atom on average in the coupling's effect on the formation energy.", "The hull is built from a list of measured and predicted phases of these elements, in the same method. Most of those were relaxed by a learned potential and then loosely by DFT, which in a few left the potential's cell as it was.", "Without spin–orbit coupling, which lowers free atoms of Tl, Pb, Bi and Po, the cohesive energy is too high.", "A label such as F1 counts that element's sites, in the structure's order.", "The formation energy is relative to hcp Tl, hcp Be and F₂ molecules.", "Our list of phases has no other structure of this formula, so none was compared.", "Without spin–orbit coupling, the gap in r²SCAN of a halide of Tl or Pb is typically about 10% too narrow.", "With spin–orbit coupling a gap in r²SCAN is usually too narrow, so it needn't be nearer the real one than the gap without."], "values": {"formation_energy_eV_per_atom": -2.912, "energy_above_hull_meV_per_atom": 0, "cohesive_energy_eV_per_atom": 4.62, "band_gap_eV": 5.09, "gap_is_direct": false, "least_direct_gap_eV": 5.14, "density_g_per_cm3": 5.8, "volume_Å3_per_atom": 15.48, "magnetic_order": "none", "formation_energy_with_spin_orbit_eV_per_atom": -2.872, "band_gap_with_spin_orbit_eV": 4.84, "least_direct_gap_with_spin_orbit_eV": 4.89, "dimensions_of_bonding": 3, "is_polar": false, "nearest_neighbours_Å": {"Be–F": 1.52, "Tl–F": 2.73}, "neighbours": {"Tl": "8 F at 2.73 to 3.18 Å [2 more F at 3.70 Å]", "Be": "4 F (2 at 1.52, 1 at 1.58 and 1 at 1.59 Å) [BeF₄ tetrahedron, angles 104 to 112°]", "F1": "2 Be at 1.58 and 1.59 Å (135° apart) and 2 Tl at 3.18 Å", "F2": "1 Be at 1.52 Å and 3 Tl (1 at 2.73, 1 at 2.80 and 1 at 2.90 Å)"}, "shortest_distances_of_other_pairs_Å": {"Be–Be": 2.93, "Tl–Be": 3.25, "Tl–Tl": 3.96}, "lowest_mixture_of_other_formulas": [{"formula": "TlBe2F5", "space_group": "C2/c", "share_of_atoms": 0.533, "formation_energy_eV_per_atom": -3.131, "structure_is_from": "the Materials Project"}, {"formula": "Tl2BeF4", "space_group": "Pnma", "share_of_atoms": 0.467, "formation_energy_eV_per_atom": -2.64, "structure_is_from": "the Materials Project"}], "energy_above_that_mixture_meV_per_atom": -10}, "structure": {"cell": {"a": 4.628, "b": 5.846, "c": 11.444}, "sites": [["Tl", "4c", 0.2294, 0.25, 0.1098], ["Be", "4c", 0.3208, 0.25, 0.8283], ["F", "4c", 0.1519, 0.25, 0.7083], ["F", "8d", 0.242, 0.5344, 0.3983]], "relaxed_in": "r²SCAN", "before_relaxation": {"source": "a calculated one from the Alexandria database", "space_group": "Pnma", "cell": {"a": 4.724, "b": 5.919, "c": 12.138}, "sites": [["Tl", "4c", 0.2356, 0.25, 0.0996], ["Be", "4c", 0.3103, 0.25, 0.8256], ["F", "4c", 0.1347, 0.25, 0.7135], ["F", "8d", 0.2455, 0.5348, 0.3934]]}}, "notes_on_the_results": {"notes": ["Through its 8 F, Tl shares edges with 6 Tl and 3 Be, and corners with 2 Tl and 4 Be. Through its 4 F, Be shares edges with 3 Tl, and corners with 4 Tl and 2 Be (Be–F–Be 135°).", "The relaxed crystal is itself among the listed phases, one from Alexandria.", "No moments survive from a start with parallel spins.", "The band gap is indirect, from a point near k = (0.37, 0.48, 0) to the zone-boundary point k = (0.5, 0, 0). The least direct gap lies at the zone-boundary point k = (0.5, 0, 0). Here k is in the reciprocal axes of the conventional cell."]}, "run_times": {"relaxation_and_ground_state": ["The learned potential PET-MAD, first guess at the structure, which DFT may not use (20 atoms): 18 s on 4 vCPUs (AMD EPYC).", "Our DFT code, r²SCAN single point, 2 runs (20 atoms): 16 s (24 k-points) and 27 s (36 k-points, spin-polarised) on 4 vCPUs (Intel Xeon).", "Our DFT code, r²SCAN relaxation, 2 runs (20 atoms): 16 s (140 k-points, 2 steps) and 21 s (36 k-points, 7 steps) on 16 vCPUs (Intel Xeon).", "Our DFT code, r²SCAN single point with band energies (20 atoms, 36 k-points, bands at 74 k-points): 15 s on 16 vCPUs (Intel Xeon).", "Our DFT code, r²SCAN single point with band energies, 2 runs (20 atoms, 36 k-points): 10 s (bands at 10 k-points) and 23 s (bands at 14 k-points) on 4 vCPUs (Intel Xeon).", "Our DFT code, r²SCAN+SOC single point with band energies, 2 runs (20 atoms, 24 k-points): 19 s (with a search for the band edges over many further k-points) and 26 s (bands at 15 k-points) on 16 vCPUs (Intel Xeon).", "Together these used 32 vCPU-minutes."]}}